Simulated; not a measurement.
{"formula": "Rh5IrB4", "space_group": "C2/m", "property": "Mössbauer parameters", "of": {"nucleus": "193Ir"}, "method": {"name": "r²SCAN", "program": "dft", "known_error": "These runs use's own PAW data, which differ from the ground state's."}, "notes": ["Spin–orbit coupling is left out, which can move the gradients at and beside Ir. In our tests it moved some heavy elements' by next to nothing, and Bi's in Bi₂Se₃ by over half.", "Where the asymmetry is near 1, the signs and Vzz's axis say little."], "caution": "The crystal's structure or ground state is in some doubt; see the notes after the results.", "values": {"sites": {"Ir": {"isomer_shift_mm_per_s": -0.65, "quadrupole_splitting_mm_per_s": 1.68, "Vzz_1e21_V_per_m2": 9.55, "asymmetry": 0.96, "Vzz_axis": "along b"}}}, "structure": {"cell": {"a": 13.981, "b": 2.918, "c": 5.596, "beta": 100.71}, "sites": [["Rh", "2a", 0, 0, 0], ["Rh", "4i", 0.3244, 0, 0.4204], ["Rh", "4i", 0.3252, 0, 0.921], ["Ir", "2c", 0, 0, 0.5], ["B", "4i", 0.1352, 0, 0.3113], ["B", "4i", 0.4343, 0, 0.2187]], "relaxed_in": "r²SCAN", "starting_structure": "a calculated one from the Alexandria database"}, "ground_state": {"method": "r²SCAN", "program": "dft", "energy_above_hull_meV_per_atom": 39, "magnetic_order": "none"}, "notes_on_the_results": {"notes": ["The parameters are for atoms at rest. Velocities are for the γ ray of 73 keV. The splitting has the sign of eQVzz, for the ground level's tabulated quadrupole moment Q of +751 mb (Stone, IAEA, INDC(NDS)-0833, 2021).", "By Löwdin's projections in the DFT code, Ir's d orbitals hold 7.77 electrons, and dxy + dx²−y² − (dxz + dyz)/2 − dz² is −0.02, with z along the axis of Vzz. These counts move charge from anions to cations, so they compare only between sites with like neighbours, and to about 0.03 electron. A positive imbalance makes Vzz more positive, but uneven p orbitals, which aren't counted, often outweigh it.", "The isomer shift is against Ir metal, from the density at the nucleus by a straight line that is fitted to the measured shifts of 7 sites. So few sites make the known error itself unsure, and five of them are complex ions, which we calculated in salts of our own choice.", "The remaining notes are on the crystal's structure and ground state.", "The crystal's relaxation moved far from the starting structure."]}, "run_times": {"this_property": ["r²SCAN single point with electric field gradients (10 atoms, 3,600 k-points): 65 s on 16 vCPUs (Intel Xeon).", "r²SCAN single point with electric field gradients on a coarser k-mesh as a check (10 atoms, 1,920 k-points): 56 s on 4 vCPUs (Intel Xeon).", "r²SCAN single point (10 atoms, 864 k-points): 18 s on 16 vCPUs (AMD EPYC).", "Together these used 26 vCPU-minutes."]}}